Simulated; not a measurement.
{"formula": "CeAm2O4", "space_group": "Pbam", "property": "Bader charges", "method": {"name": "r²SCAN+U (U = 1 eV on Ce), with Bader's analysis of the density", "program": "our DFT code", "known_error": "In our tests on over 100 crystals, our DFT code's and VASP's mean charges of an element differed by 0.01 e in the median, and by about 0.3 e at most, in perchlorates, where our DFT code's match a calculation with all the electrons."}, "notes": ["A Bader charge is not an oxidation state: in a salt it's usually smaller, and in an alloy it also counts how the atoms share the space.", "Our own script averages the atoms' charges, and gives any maximum of the density on a bond between two like atoms of a non-metal or metalloid to those atoms.", "Electrons between the atoms, as in an electride, count as an atom's unless the density has a maximum there.", "The values leave out spin–orbit coupling.", "The remaining notes are on the crystal's structure and ground state.", "Nearly all the compounds of Am from which the hull is built are copies of like elements' compounds, so a missing competing phase is likelier than usual.", "A partly filled 5f shell has several states in r²SCAN, and a calculation can end in one that is up to 0.1 eV per atom above the lowest, with another gap and another ranking of the magnetic orders. In our tests against measurement, r²SCAN bound trivalent americium too weakly, by about 0.8 eV for each Am atom, and tetravalent by 0.4. So it can make americium divalent where it really isn't.", "The ground state's moments on americium are the spins alone, without the orbital moments that spin–orbit coupling brings. In trivalent americium, the usual kind, the orbital moment cancels the spin, so americium may really have no moment.", "r²SCAN+U can choose the wrong magnetic order, or give one to a crystal that really has none."], "caution": "The crystal's structure or ground state is in some doubt; see the notes after the results.", "values": {"mean_charges_e": {"Ce": 2.08, "Am": 1.72, "O": -1.38}, "mean_basin_volumes_Å3": {"Ce": 17.5, "Am": 19.6, "O": 13.9}}, "structure": {"cell": {"a": 5.98, "b": 10.328, "c": 3.64}, "sites": [["Ce", "2a", 0, 0, 0], ["Am", "4h", 0.0505, 0.325, 0.5], ["O", "4g", 0.1647, 0.7875, 0], ["O", "4h", 0.2523, 0.0308, 0.5]], "relaxed_in": "r²SCAN+U (U = 1 eV on Ce)", "starting_structure": "a guess, made by putting other elements into another crystal's structure, with its cell estimated from like compounds, by learned potentials and a fit to DFT's volumes"}, "ground_state": {"method": "r²SCAN+U", "program": "our DFT code", "energy_above_hull_meV_per_atom": 2, "magnetic_order": "ferromagnetic", "kind_of_order_is_decided_in_this_method": false}, "notes_on_the_results": {"notes": ["The remaining notes are on the crystal's structure and ground state.", "Two compounds that might be among its lowest competing phases, Ce₁₅AmO₂₄ (structure by analogy, space group C2, with 40 atoms in its primitive cell) and Ce₅Am₁₁O₂₄ (structure by analogy, space group P1, with 40 atoms in its primitive cell), went uncalculated, so the energy above the hull may be too low.", "The magnetic order is undecided, since the lowest states are too close to rank with confidence.", "r²SCAN puts the filled 5f levels of americium too high and the empty ones too low, which can close a gap, and then makes its magnetic order unreliable. Such salts are usually insulators, so the real crystal may well have a gap."]}, "run_times": {"this_property": ["Our DFT code, r²SCAN+U single point with Bader charges (14 atoms, 392 k-points, spin-polarised): 2.7 min on 16 vCPUs (Intel Xeon)."]}}